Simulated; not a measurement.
{"formula": "CsK2In3Cl6", "space_group": "C2/m", "property": "orbital make-up of the electronic states", "method": {"name": "r²SCAN+rVV10, with Löwdin's projections of the states", "program": "our DFT code", "known_error": "In our tests on 61 crystals, our DFT code and VASP agreed within 0.05 eV on a centre and 1 point on a share nine times in ten, but another choice of orbitals often changes a share by 10 to 60% of itself, and typically moves a centre by 0.1 eV, or by 0.3 for an early metal's d and 0.7 for a metal's p."}, "notes": ["Our DFT code projects the states on free atoms' orbitals, made orthogonal by Löwdin's method, and our own script averages over energy, so counts and shares are approximate.", "A shell's centre is the mean energy of the middle 80% of its filled states, over all its element's atoms, and its marks are the means around their 10% and 90% points. Its count includes its share of the bonds, so a formally empty shell has one too.", "Energies are from the valence-band top, and states are counted down to −17 eV. A shell may have gaps between its marks, so its centre is a mean and needn't be a level. Weight in a distant band can pull a mark far out, and the centre too.", "The shares of the highest filled and the lowest empty state are means over any states that are degenerate with them. Those within 0.3 eV can differ, since a flatter band nearby can outweigh that state.", "The rest of the states lies in shells that aren't named, such as most elements' outer s, or in no orbital, as between the atoms. Most metals' empty p shells aren't projected on, so their neighbours' counts and shares take in part of that weight.", "The empty d shell of Cs isn't projected on, so the other atoms' shares take in part of that weight.", "These states are calculated without spin–orbit coupling, which would split Cs 5p and In 5p.", "The remaining notes are on the crystal's structure and ground state.", "The gap of a halide in r²SCAN+rVV10 is typically 25 to 35% too narrow, by our tests."], "structure": {"cell": {"a": 19.489, "b": 4.563, "c": 8.77, "beta": 94.07}, "sites": [["Cs", "2a", 0, 0, 0], ["K", "4i", 0.3255, 0, 0.6298], ["In", "2c", 0, 0, 0.5], ["In", "4i", 0.3368, 0, 0.1356], ["Cl", "4i", 0.1674, 0, 0.6222], ["Cl", "4i", 0.1958, 0, 0.1329], ["Cl", "4i", 0.4755, 0, 0.7246]], "relaxed_in": "r²SCAN+rVV10", "starting_structure": "a calculated one from the Alexandria database"}, "values": {"filled_shells": {"Cs 5p": {"electrons_per_atom": 5.9, "centre_eV": -7.83, "lower_mark_eV": -8.0, "upper_mark_eV": -7.5}, "K 3p": {"electrons_per_atom": 6.0, "centre_eV": -12.96, "lower_mark_eV": -13.1, "upper_mark_eV": -12.9}, "In 5s": {"electrons_per_atom": 1.9, "centre_eV": -2.44, "lower_mark_eV": -4.7, "upper_mark_eV": -0.2}, "In 5p": {"electrons_per_atom": 0.8, "centre_eV": null, "lower_mark_eV": null, "upper_mark_eV": -1.7}, "Cl 3p": {"electrons_per_atom": 5.6, "centre_eV": -2.73, "lower_mark_eV": -4.0, "upper_mark_eV": -1.7}}, "shares_within_0.3_eV_of_the_valence_band_top_percent": {"In 5s": 50, "Cl 3p": 47, "the rest": 3}, "shares_within_0.3_eV_of_the_conduction_band_bottom_percent": {"In 5p": 68, "Cl 3p": 4, "In 5s": 2, "the rest": 26}, "shares_of_the_highest_filled_state_percent": {"In 5s": 49, "Cl 3p": 49, "the rest": 2}, "shares_of_the_lowest_empty_state_percent": {"In 5p": 65, "Cl 3p": 3, "In 5s": 2, "the rest": 31}}, "ground_state": {"method": "r²SCAN+rVV10", "program": "our DFT code", "energy_above_hull_meV_per_atom": 97, "magnetic_order": "none"}, "notes_on_the_results": {"notes": ["Part of In 5p lies far down, among the s bands, which pull its lower mark down to −15.0 eV, and can pull its centre too, which comes out at −4.85 eV, so neither is given as a value.", "The highest energy at which Cs 5p holds most of the states is −7.65 eV, and the next band begins 2.80 eV above that. The highest energy at which K 3p holds most of the states is −12.85 eV, and the next band begins 4.85 eV above that."]}, "run_times": {"this_property": ["Our DFT code, r²SCAN+rVV10 single point with density of states (12 atoms, 108 k-points, 1,183-point k-mesh for the density of states): 1.7 min on 16 vCPUs (Intel Xeon)."]}}